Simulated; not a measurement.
{"formula": "Fe2B7", "space_group": "Pbam", "property": "surface energy and work function", "of": {"face": "(1 0 0)", "termination": "FeB3, with 2 B at 0.22 Å beneath it as cut"}, "method": {"name": "r²SCAN on a slab", "program": "dft", "known_error": "In our r²SCAN tests on four faces of Fe and Ni, work functions were 0.25 to 1.0 eV too low, and Fe's mean surface energy matched measurement; other magnets' are untested."}, "notes": ["Those differ slightly, which adds to the error of any difference between the runs, and can by itself fail a check.", "The slab was started in the crystal's magnetic order, and no other was tried at the face.", "The surface stress is rough: in our test on one face of a metal, it went from 0.8 to 1.9 N/m with the mesh and the thickness.", "The moments are sizes, for each element's outermost atoms, however deep those lie. Each is within a sphere whose radius is about 0.4 of its atom's shortest bond, so a change in that bond at the face changes the value by that alone.", "The cut breaks 37.0 Fe–B (2.06 to 2.28 Å), 30.8 B–B (1.62 to 1.88 Å) and 2.1 Fe–Fe (2.59 Å) bonds per nm², for the two new faces together.", "The slab is bare and stoichiometric. A learned potential (PET-OMat) chose its cut and starting positions, from which r²SCAN relaxed it. A reconstruction may have been missed, and no other thickness was tried.", "The remaining notes are on the crystal's structure and ground state.", "The measured crystal that matches it was made under high pressure, and may be only metastable at normal pressure.", "r²SCAN puts the magnetic metals Cr, Fe and Co too low in energy beside many of their compounds, so one that has been made can seem unstable, most of all where that element is among its competing phases.", "r²SCAN can give a metal moments that are too large, or that the real one lacks, and can choose the wrong order."], "caution": "Some of these results are doubtful; see the notes after them.", "values": {"surface_energy_J_per_m2": 3.45, "work_function_eV": 4.72, "tensile_surface_stress_averaged_over_directions_N_per_m": 2.7, "outer_atoms_move_out_from_slab_middle_A": {"B": {"least": -0.44, "greatest": 0.03}, "Fe": -0.14}, "moment_within_spheres_of_topmost_atoms_μB": {"Fe": 2.12}, "their_moment_within_spheres_in_the_crystal_μB": {"Fe": 0.75}}, "structure": {"cell": {"a": 10.579, "b": 16.985, "c": 2.867}, "sites": [["Fe", "4g", 0.0319, 0.2216, 0], ["Fe", "4g", 0.11, 0.9667, 0], ["Fe", "4h", 0.1784, 0.6215, 0.5], ["Fe", "4h", 0.2336, 0.3843, 0.5], ["B", "4g", 0.0573, 0.5537, 0], ["B", "4g", 0.1004, 0.4451, 0], ["B", "4g", 0.1383, 0.838, 0], ["B", "4g", 0.1444, 0.7195, 0], ["B", "4g", 0.2078, 0.1792, 0], ["B", "4g", 0.2125, 0.2884, 0], ["B", "4g", 0.2116, 0.5223, 0], ["B", "4h", 0.0254, 0.3992, 0.5], ["B", "4h", 0.0375, 0.0478, 0.5], ["B", "4h", 0.0445, 0.7008, 0.5], ["B", "4h", 0.0533, 0.8685, 0.5], ["B", "4h", 0.1082, 0.302, 0.5], ["B", "4h", 0.124, 0.1404, 0.5], ["B", "4h", 0.194, 0.0367, 0.5]], "relaxed_in": "r²SCAN", "starting_structure": "a measured one from the Crystallography Open Database", "slab": {"atoms": 72, "thickness_A": 10.6, "surface_cell": {"a": 2.87, "b": 16.98, "gamma": 90.0}}}, "ground_state": {"method": "r²SCAN", "program": "dft", "energy_above_hull_meV_per_atom": 15, "magnetic_order": "antiferromagnetic", "kind_of_order_is_decided_in_this_method": false}, "notes_on_the_results": {"notes": ["Relaxing forms new B–B bonds of 1.68 Å in place of severed ones.", "It moves B atoms by up to 1.4 Å, so the values are of a face that has rearranged, and may no longer end as it was cut.", "Another cut of this face gives 3.42 J/m².", "The remaining notes are on the crystal's structure and ground state.", "The magnetic order is undecided, since the lowest states are too close to rank with confidence.", "Against the structure on which the magnetic orders were first compared, the lowest one's relaxation shifts atoms by up to 0.10 Å."]}, "run_times": {"this_property": ["The learned potential PET-OMat, first guess at the structure, which DFT may not use (72 atoms): 25 s on 4 vCPUs (AMD EPYC).", "The learned potential PET-OMat, screening and relaxations of candidate slabs, 5 runs: from 10 s (at most 96 atoms) to 4.8 min (at most 200 atoms, 2 faces) on 16 vCPUs, summing to 11 min.", "r²SCAN relaxation in a fixed cell, 3 runs (72 atoms, spin-polarised, cell with vacuum): from 2.5 min (39 k-points, 7 steps) to 4.9 min (52 k-points, 6 steps) on 16 vCPUs (AMD EPYC), summing to 12 min.", "r²SCAN single point, 8 runs (spin-polarised): from 2.7 min (72 atoms, 76 k-points, cell with vacuum) to 16 min (144 atoms, 57 k-points, cell with vacuum) on 16 vCPUs (AMD EPYC), summing to 66 min.", "r²SCAN relaxation in a fixed cell, 2 runs (144 atoms, 26 k-points, spin-polarised, cell with vacuum): 4.1 h (6 steps) and 5.1 h (8 steps) on 16 vCPUs (AMD EPYC).", "Together these used 173 vCPU-hours.", "These runs were for 5 cuts of its faces together."]}}